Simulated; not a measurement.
{"formula": "CaMgSi", "space_group": "Pnma", "property": "Seebeck coefficient against doping and temperature", "of": {"carriers": "electrons"}, "method": {"name": "Boltzmann equation at a constant relaxation time, on HSE06's bands with spin–orbit coupling, as our own script fitted them to its levels and r²SCAN's", "program": "The DFT code and BoltzTraP2 26.3.1", "known_error": "In our tests on 16 doped crystals with gaps under 1 eV in r²SCAN, it missed 66 measured coefficients by 20 μV/K in the median, and nine in ten by under 70. Our checks add no k-points between the lines that a note describes, so a value can occasionally be off by several times what they show, above all where many bands cross near an edge, as in a supercell."}, "notes": ["Each mass is that of one parabolic band with as many electrons and the same conductivity or Seebeck coefficient. Those are of the electrons alone, and count the undoped crystal's own among them.", "The values without an axis are for grains of all orientations side by side.", "While one sign of carrier conducts, the coefficient depends on how the relaxation time changes with energy, and not on its length. The second set of values has scattering in proportion to the density of states, which in doped crystals missed measurements by more, nearly always falling short, and sometimes had the wrong sign.", "The highest power factor is sought among the dopings of 10¹⁷ to 10²¹ per cm³ that give the coefficient the carriers' own sign, and leave the Fermi level within 0.5 eV of the gap.", "Doping only moves the Fermi level in the static crystal's bands, which is crude at 10²¹ per cm³. Phonon drag and polarons are left out, and whether the crystal can be so doped or so heated isn't calculated."], "caution": "Some of these results are doubtful; see the notes after them.", "structure": {"cell": {"a": 7.473, "b": 4.426, "c": 8.272}, "sites": [["Ca", "4c", 0.0189, 0.25, 0.1811], ["Mg", "4c", 0.1435, 0.25, 0.5639], ["Si", "4c", 0.271, 0.25, 0.8861]], "relaxed_in": "r²SCAN", "starting_structure": "a measured one from the Crystallography Open Database"}, "values": {"net_doping_per_cm3": [1e+18, 1e+19, 1e+20, 1e+21], "seebeck_coefficient_microvolt_per_K": {"300 K": [-512, -322, -147, -48], "600 K": [null, -347, -232, -88], "900 K": [-39, -128, -269, -122]}, "seebeck_coefficient_with_scattering_by_density_of_states_microvolt_per_K": {"300 K": [-437, -266, -99, -23], "600 K": [179, -130, -166, -46], "900 K": [122, 83, -159, -70]}, "seebeck_coefficient_by_axis_microvolt_per_K": {"a": {"300 K": [null, null, null, -67], "600 K": [null, null, null, -110], "900 K": [null, null, null, -140]}, "b": {"300 K": [null, null, null, -52], "600 K": [null, null, null, -92], "900 K": [-157, -236, null, -124]}, "c": {"300 K": [null, null, null, -31], "600 K": [null, null, -210, -70], "900 K": [null, -173, -251, -108]}}, "conductivity_over_relaxation_time_1e18_per_ohm_m_s": {"300 K": [0.06, 0.6, 5.9, 50], "600 K": [0.34, 0.66, 5.6, 48], "900 K": [1.6, 1.7, 5.4, 46]}, "conductivity_over_relaxation_time_by_axis_1e18_per_ohm_m_s": {"a": {"300 K": [null, null, null, 25], "600 K": [0.35, null, null, 25], "900 K": [1.6, 1.4, null, 25]}, "b": {"300 K": [null, null, null, 73], "600 K": [null, null, null, 71], "900 K": [1.7, 1.9, null, 67]}, "c": {"300 K": [null, null, null, 50], "600 K": [0.37, null, 7.3, 48], "900 K": [1.7, 1.8, 6.4, 45]}}, "undoped_seebeck_coefficient_microvolt_per_K": {"300 K": null, "600 K": null, "900 K": -28}, "undoped_seebeck_coefficient_with_scattering_by_density_of_states_microvolt_per_K": {"300 K": 421, "600 K": 203, "900 K": 126}, "undoped_seebeck_coefficient_by_axis_microvolt_per_K": {"a": {"300 K": null, "600 K": null, "900 K": null}, "b": {"300 K": null, "600 K": null, "900 K": -147}, "c": {"300 K": null, "600 K": null, "900 K": null}}, "undoped_conductivity_over_relaxation_time_1e18_per_ohm_m_s": {"300 K": 0.0074, "600 K": 0.35, "900 K": 1.6}, "undoped_conductivity_over_relaxation_time_by_axis_1e18_per_ohm_m_s": {"a": {"300 K": 0.01, "600 K": 0.4, "900 K": 1.6}, "b": {"300 K": null, "600 K": null, "900 K": 1.7}, "c": {"300 K": null, "600 K": 0.35, "900 K": 1.7}}, "undoped_carriers_of_each_sign_per_cm3": {"300 K": 4.9e+16, "600 K": 2.7e+18, "900 K": 1.5e+19}, "fermi_level_above_the_conduction_band_bottom_eV": {"300 K": [-0.09, -0.03, 0.06, 0.25], "600 K": [-0.18, -0.11, 0.02, 0.23], "900 K": [-0.2, -0.17, -0.04, 0.21]}, "conductivity_mass_in_electron_masses": {"300 K": [0.47, 0.47, 0.48, 0.57], "600 K": [0.5, 0.5, 0.5, 0.59], "900 K": [0.54, 0.54, 0.54, 0.62]}, "seebeck_mass_in_electron_masses": {"300 K": [1.2, 1.2, 1.3, 1.6], "600 K": [null, 1.3, 1.4, 1.5], "900 K": [1.4, 1.4, 1.4, 1.5]}, "highest_power_factor_over_relaxation_time_1e10_W_per_m_K2_s": {"300 K": 13, "600 K": null, "900 K": 69}, "doping_at_that_power_factor_per_cm3": {"300 K": 2e+20, "600 K": null, "900 K": 7e+20}, "seebeck_coefficient_at_that_power_factor_microvolt_per_K": {"300 K": -117, "600 K": null, "900 K": -141}, "gap_of_these_bands_eV": 0.29}, "ground_state": {"method": "r²SCAN", "program": "dft", "energy_above_hull_meV_per_atom": 0, "magnetic_order": "none"}, "notes_on_the_results": {"notes": ["The bands are r²SCAN's, corrected by a fit to HSE06's own levels at 45 k-points. Near the edges the fit misses a point that is left out of it by about 5 meV, on average.", "The bands have a gap of 0.29 eV, against a gap of 0.15 eV in r²SCAN with spin–orbit coupling. HSE06 was made self-consistent on a thin k-mesh, which can widen a narrow gap by about 0.05 eV.", "Within 0.3 eV of their bottom, the conduction bands have minima at the zone-boundary point k = (0, 0.5, 0.5) (one valley, shared by 2 bands), at Γ (one valley, 0.05 eV higher) and at a point near k = (0, 0.39, 0) (2 valleys, 0.18 eV higher). Here k is in the reciprocal axes of the conventional cell. Valleys with a barrier of under 15 meV between them count as one. Where two bands cross, the interpolation can make the crossing look like a valley.", "The sums count the calculated bands' states within 1.2 eV of the band edges, with BoltzTraP2's limit on the Fermi function's argument (fd._FD_XMAX) set to 60. For the second set, our script finds the mean squared velocity at each energy in bins of 0.005 meV, on up to eight randomly shifted k-meshes.", "BoltzTraP2 interpolated the bands from 1,487 k-points that symmetry leaves distinct, and misses further points near the edges by about 2 meV. The crystal's lattice planes lie up to 8.3 Å apart, so each k-point near a band edge was put on a line of 12 across the zone, at right angles to those planes. As a check, the sums were repeated with lines of half as many, and with a Fourier series that is smoother from one line to the next, and on a coarser mesh of the interpolated bands, each time with other random shifts. That changes the given tables of Seebeck coefficients and conductivities by 5% or less, with a coefficient's size taken as at least 86 μV/K and at most 500. Any that it changes by over 5%, or doesn't give, is null, as is an axis's coefficient wherever its conductivity is. So is any mass or power factor that rests on one, or itself changes by over 10%, or whose best doping isn't settled.", "The undoped crystal's own electrons and holes change the coefficient by 10 μV/K or more up to 10¹⁹ per cm³ at 600 K and up to 10²⁰ at 900 K, and the second set's often at heavier doping and lower temperature too. Those values hang on the gap, and on giving electrons and holes the same relaxation time.", "The undoped values hang on the gap, and the coefficient above all on the assumption that electrons and holes have the same relaxation time. At 900 K the two sets disagree even in its sign, so the bands alone don't settle it. At 300 K they hold only for a perfect crystal, since a real one's defects can outnumber so few carriers.", "The remaining notes are on the crystal's structure and ground state.", "Learned potentials relaxed some other structures of this formula and put them higher, and DFT didn't calculate them, so one may still be lower.", "In r²SCAN, a gap as narrow as this crystal's is often half the real one, or less."]}, "run_times": {"this_property": ["r²SCAN+SOC single point with band energies, 17 runs (12 atoms, 72 k-points): from 11 s (bands at 9 k-points) to 2.1 min (bands at 123 k-points) on 16 vCPUs, summing to 14 min.", "Gaussian-process model of a hybrid's correction to the bands, 3 runs: 2 s each on 4 vCPUs (AMD EPYC), summing to 6 s.", "HSE06+SOC single point with band energies, 2 runs (12 atoms, 16 k-points, light settings): 2.2 min (bands at 16 k-points) and 3.4 min (bands at 20 k-points) on 16 vCPUs (AMD EPYC).", "BoltzTraP2, band interpolation and Boltzmann transport, 4 runs (12 atoms, 9 bands): from 23 s to 54 s (both of those: 1,487 irreducible k-points) on 4 vCPUs (AMD EPYC), summing to 2.8 min.", "BoltzTraP2, band interpolation and search for valleys (12 atoms, 9 bands, 512 irreducible k-points): 13 s on 4 vCPUs (AMD EPYC).", "Together these used 5.3 vCPU-hours."]}}